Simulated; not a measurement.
{"formula": "CaLa8Y2", "space_group": "C2/m", "property": "a calculation that gave no result", "of": {"calculation": "a calculation of field gradients", "settings": {"element": "La", "spin_orbit": false}}, "method": {"name": "a calculation of field gradients, for the crystal as relaxed in r²SCAN", "program": "dft"}, "notes": ["The remaining notes are on the crystal's structure and ground state.", "r²SCAN can give a metal moments that are too large, or that the real one lacks, and can choose the wrong order."], "caution": "The crystal's structure or ground state is in some doubt; see the notes after the results.", "structure": {"cell": {"a": 19.078, "b": 5.356, "c": 8.406, "beta": 105.09}, "sites": [["Ca", "2a", 0, 0, 0], ["La", "4i", 0.0918, 0, 0.4575], ["La", "4i", 0.1858, 0, 0.9016], ["La", "4i", 0.3608, 0, 0.8069], ["La", "4i", 0.4532, 0, 0.2843], ["Y", "4i", 0.2725, 0, 0.3669]], "relaxed_in": "r²SCAN", "starting_structure": "a calculated one from the Alexandria database"}, "ground_state": {"method": "r²SCAN", "program": "dft", "energy_above_hull_meV_per_atom": 37, "magnetic_order": "antiferromagnetic"}, "notes_on_the_results": {"notes": ["The electrons settled in another state when they were calculated again.", "The remaining notes are on the crystal's structure and ground state.", "Against the structure on which the magnetic orders were first compared, the lowest one's relaxation strains the crystal by up to 1.2% and shifts atoms by up to 0.11 Å."]}, "run_times": {"this_calculation": ["r²SCAN single point with electric field gradients, 3 runs (22 atoms, spin-polarised): from 5.3 min (120 k-points) to 8.3 min (225 k-points) on 16 vCPUs (AMD EPYC), summing to 21 min."]}}